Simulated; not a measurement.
{"material": "amorphous SiO₂/largely crystalline HfO₂ with an oxide layer of 75% Ti and 25% Ta", "family": "dipole layers between amorphous silica and largely crystalline hafnia", "design": {"dopant": "Ti", "codopant": "Ta", "share": 25}, "added_cations_1e14_per_cm2": {"Ta": 1.81, "Ti": 5.44}, "method": "Learned potentials made this structure. NEP89 quenched the two films, and PET-MAD relaxed them, and then, with every mass set to 25 u, melted the middle of the stack at 5000 K, held it at 3200 K for 4.5 ps, cooled it to 1400 K in 9 ps and then to 100 K, and relaxed it. r²SCAN at 500 eV (PAW, Γ point, dipole correction) then relaxed it for up to 12 steps, towards 0.12 eV/Å. Atoms tagged 0 stayed where the potentials put them, and those tagged 2 moved as one body. The undoped stacks' and crystalline oxides' values were calculated beforehand in the DFT code, with the same PAW files. A threshold shift is the vacuum step of a blank, which is the same stack with a layer of HfO₂, less this stack's.", "check_against_measurements": "This method missed its check: for six elements, differences between mean shifts were 0.32 V off, where 0.25 was allowed and predicting no change gives 0.44. That supports a large change's direction, and not its size. The other quantities are unchecked. Measured with Ti alone, in other stacks: about +0.25 V for 1 nm of its oxide (Maeng et al., Applied Physics Letters 96, 082905, 2010).", "limits": "There is no silicon channel, gate metal or fixed charge, and the layer was put at the interface by hand. The potentials have no explicit long-range electrostatics. PET-MAD's energies favour large dipoles more than r²SCAN's do, so it probably exaggerates differences between layers. The slab's free faces can set its gap. The melt's height is fixed by an assumed volume for each oxide, which the added thickness mostly repeats.", "note": "This is one small glass. Its step scatters from glass to glass by 0.6 to 1.2 V, depending on the layer, so only the mean of many is a prediction. A state's shares are as the DFT code divides it among the atoms, and another division would give other shares.", "zero_of_the_shifts": "The blank only adds HfO₂ to HfO₂, which should shift nothing, yet its vacuum step lies 0.26 ± 0.05 V from that of the stack with no layer, for an unknown cause. So the zero of these shifts is unsure by about that much, and those from the blank were mostly more negative than the measured ones.", "threshold_shift_of_all_cells_V": {"mean": -0.002, "standard_error": 0.066, "cells": 128, "mean_from_the_stack_with_no_layer": 0.263}, "r2SCAN": {"vacuum_step_hafnia_less_silica_eV": -0.876, "slab_gap_eV": 3.032, "highest_filled_state_shares": {"Si": 0.0, "O": 0.94, "Hf": 0.06, "Ti": 0.0, "Ta": 0.0}, "lowest_empty_state_shares": {"Si": 0.01, "O": 0.21, "Hf": 0.01, "Ti": 0.74, "Ta": 0.03}, "threshold_shift_V": -0.751, "largest_force_left_eV_per_angstrom": 0.116, "dopants": {"Ta": {"effective_coordination_number": 5.59, "oxygen_bond_angstrom": 1.991, "share_of_its_oxygens_on_Si": 0.09, "share_of_its_oxygens_on_Hf": 0.64}, "Ti": {"effective_coordination_number": 4.22, "oxygen_bond_angstrom": 1.855, "share_of_its_oxygens_on_Si": 0.32, "share_of_its_oxygens_on_Hf": 0.5}}, "Si_O_Si_bridges": 44, "oxygens_on_one_Si": 8, "O_O_bonds": 0}, "structure_from_the_learned_potentials": {"cell_angstrom": [10.5, 10.5, 29.0], "elements": "Si Si O O Si O O Si O Si Si Si O O O O Si Si O O O O Si O O O O O Si O Si O O O O O Si O Si O Si O O O O O O O O O Si O Si Si Si Si O Si O O O O O Si Si O O O O O O Si O O O O O O Hf O O O O O Hf O O Hf O Hf O O Hf O O O Hf Hf O Hf Hf O O Hf O O O O Hf Hf O Hf Hf Hf O O O O Hf O O O O O O O Hf O Hf Hf O O Hf O O O O Hf Hf Hf O Hf O O O O Ti O O O Ti Ta O O O O Ti O Ti Ti O O O O O Ta O O Ti", "tags": "1001111011100101110100101010010110101001110001111110100011100001001110101122122121122222211111211212222112122221212111122211111121222121212111221111111111111111111111111", "positions_angstrom": [[9.679, 5.338, 14.276], [10.06, 7.42, 6.269], [2.42, 7.739, 7.407], [3.643, 8.176, 9.758], [0.43, 0.162, 13.575], [0.691, 3.415, 9.466], [6.226, 5.6, 10.155], [6.4, 3.985, 6.815], [5.927, 10.47, 10.794], [2.567, 1.505, 11.905], [8.322, 2.298, 11.492], [7.18, 6.887, 5.963], [9.618, 8.591, 7.321], [4.125, 1.223, 12.136], [2.889, 2.609, 8.331], [0.672, 9.366, 9.765], [0.685, 3.576, 11.065], [7.497, 4.682, 9.639], [6.654, 5.325, 5.873], [0.594, 5.159, 11.37], [2.307, 5.9, 5.612], [6.117, 7.909, 5.232], [4.909, 5.178, 11.0], [0.992, 3.598, 6.806], [4.077, 4.248, 9.977], [8.722, 7.001, 5.403], [9.901, 7.53, 11.244], [6.251, 1.048, 8.379], [8.091, 9.01, 7.686], [5.03, 4.276, 12.343], [3.432, 8.661, 8.258], [2.065, 0.88, 10.516], [1.77, 0.94, 13.161], [0.709, 1.144, 8.253], [7.481, 3.445, 10.682], [4.889, 4.062, 7.385], [9.654, 5.946, 11.369], [2.571, 5.163, 8.086], [4.986, 8.916, 5.857], [9.732, 0.757, 16.838], [1.541, 0.108, 9.183], [10.391, 9.873, 12.256], [0.806, 8.001, 5.365], [0.138, 6.085, 7.03], [6.625, 2.439, 6.234], [3.656, 2.936, 14.57], [8.242, 1.111, 10.372], [8.98, 5.478, 12.781], [9.912, 2.748, 11.631], [8.828, 5.526, 10.032], [3.458, 7.943, 11.333], [2.778, 10.134, 8.25], [0.461, 8.733, 11.252], [1.266, 2.675, 8.14], [3.678, 4.028, 8.452], [6.469, 0.862, 6.754], [3.999, 6.429, 11.554], [5.13, 10.426, 12.196], [7.703, 1.873, 12.909], [7.447, 4.266, 8.015], [7.717, 10.283, 6.698], [4.834, 8.659, 7.463], [3.55, 8.438, 5.17], [7.019, 0.323, 9.67], [1.484, 5.181, 6.86], [7.299, 7.582, 7.448], [2.125, 3.129, 11.851], [7.742, 9.454, 9.18], [8.395, 9.64, 15.008], [5.354, 0.035, 5.83], [4.279, 9.03, 12.196], [2.321, 7.546, 5.792], [2.38, 4.499, 20.124], [7.78, 4.45, 20.265], [3.53, 4.389, 23.778], [5.975, 7.883, 23.826], [5.011, 0.923, 19.842], [6.295, 6.131, 22.014], [7.412, 0.883, 22.294], [10.147, 7.84, 19.993], [3.574, 6.128, 21.818], [10.106, 1.137, 19.796], [2.416, 7.94, 20.202], [8.829, 9.631, 21.817], [7.412, 4.382, 22.3], [8.783, 7.883, 23.775], [3.529, 0.884, 23.769], [2.163, 7.88, 22.296], [5.97, 0.879, 23.819], [1.275, 4.445, 18.445], [2.833, 7.609, 15.857], [0.18, 9.643, 18.421], [9.057, 9.638, 19.72], [7.437, 3.008, 18.086], [8.776, 0.885, 23.77], [8.386, 3.035, 15.742], [1.159, 7.84, 18.617], [10.077, 6.131, 23.403], [7.634, 7.867, 20.069], [2.163, 4.382, 22.3], [4.828, 9.629, 23.398], [6.294, 2.633, 22.012], [1.049, 9.632, 22.016], [6.382, 7.716, 18.326], [0.062, 8.026, 16.564], [5.974, 4.378, 23.83], [2.736, 9.378, 17.999], [8.822, 2.636, 21.818], [4.826, 6.13, 23.406], [2.16, 0.883, 22.298], [3.573, 2.639, 21.819], [9.058, 6.043, 19.705], [7.415, 7.881, 22.299], [3.864, 2.593, 19.708], [1.044, 6.13, 22.009], [7.639, 0.846, 19.814], [8.06, 9.158, 17.887], [5.374, 9.702, 18.024], [8.866, 2.817, 19.626], [8.781, 4.389, 23.776], [3.576, 9.629, 21.813], [1.043, 2.632, 22.008], [2.395, 0.711, 20.081], [4.97, 7.872, 19.79], [4.881, 4.236, 19.975], [10.329, 3.002, 17.79], [0.871, 1.107, 18.267], [0.322, 6.521, 14.23], [10.076, 9.63, 23.405], [3.97, 5.989, 19.784], [0.725, 7.879, 23.826], [0.719, 0.883, 23.827], [4.825, 2.632, 23.405], [5.79, 4.765, 16.065], [0.724, 4.379, 23.826], [6.721, 0.947, 16.071], [3.532, 7.882, 23.768], [3.862, 9.698, 19.743], [10.074, 2.632, 23.403], [4.042, 9.273, 16.49], [5.329, 7.691, 16.404], [6.324, 1.177, 18.09], [6.299, 9.63, 22.006], [8.822, 6.133, 21.817], [2.701, 6.319, 18.138], [3.805, 0.578, 15.831], [3.259, 2.282, 16.31], [1.899, 8.127, 11.765], [1.47, 1.816, 16.167], [0.131, 6.096, 18.241], [10.114, 2.454, 15.665], [4.054, 5.911, 16.496], [10.249, 4.314, 19.898], [6.03, 10.412, 13.532], [7.803, 5.991, 17.989], [4.708, 2.29, 17.706], [9.304, 9.527, 16.55], [5.188, 5.996, 18.124], [1.124, 7.819, 15.156], [3.588, 4.262, 13.463], [3.794, 5.643, 14.525], [2.977, 4.356, 16.727], [9.88, 1.189, 14.246], [0.033, 3.988, 14.642], [0.935, 9.524, 14.617], [7.487, 4.511, 16.676], [2.323, 2.567, 18.364], [8.534, 5.563, 15.405], [7.442, 0.679, 14.45]]}, "structure_after_r2SCAN": {"cell_angstrom": [10.5, 10.5, 29.0], "elements": "Si Si O O Si O O Si O Si Si Si O O O O Si Si O O O O Si O O O O O Si O Si O O O O O Si O Si O Si O O O O O O O O O Si O Si Si Si Si O Si O O O O O Si Si O O O O O O Si O O O O O O Hf O O O O O Hf O O Hf O Hf O O Hf O O O Hf Hf O Hf Hf O O Hf O O O O Hf Hf O Hf Hf Hf O O O O Hf O O O O O O O Hf O Hf Hf O O Hf O O O O Hf Hf Hf O Hf O O O O Ti O O O Ti Ta O O O O Ti O Ti Ti O O O O O Ta O O Ti", "tags": "1001111011100101110100101010010110101001110001111110100011100001001110101122122121122222211111211212222112122221212111122211111121222121212111221111111111111111111111111", "positions_angstrom": [[9.515, 5.393, 14.097], [10.06, 7.42, 6.269], [2.42, 7.739, 7.407], [3.636, 8.17, 9.746], [0.338, 0.255, 13.442], [0.665, 3.44, 9.428], [6.24, 5.684, 10.104], [6.4, 3.985, 6.815], [5.889, 10.436, 10.747], [2.535, 1.555, 11.849], [8.274, 2.353, 11.427], [7.18, 6.887, 5.963], [9.618, 8.591, 7.321], [4.093, 1.266, 12.044], [2.889, 2.609, 8.331], [0.675, 9.337, 9.689], [0.638, 3.616, 11.021], [7.494, 4.744, 9.594], [6.654, 5.325, 5.873], [0.554, 5.201, 11.311], [2.307, 5.9, 5.612], [6.117, 7.909, 5.232], [4.946, 5.226, 10.963], [0.992, 3.598, 6.806], [4.119, 4.266, 9.957], [8.722, 7.001, 5.403], [9.844, 7.57, 11.166], [6.251, 1.048, 8.379], [8.091, 9.01, 7.686], [5.096, 4.337, 12.302], [3.432, 8.661, 8.258], [2.032, 0.88, 10.486], [1.703, 1.019, 13.086], [0.709, 1.144, 8.253], [7.465, 3.514, 10.625], [4.889, 4.062, 7.385], [9.616, 5.987, 11.256], [2.571, 5.163, 8.086], [4.986, 8.916, 5.857], [9.515, 0.818, 16.593], [1.533, 0.101, 9.162], [10.357, 9.93, 12.124], [0.806, 8.001, 5.365], [0.138, 6.085, 7.03], [6.625, 2.439, 6.234], [3.489, 3.019, 14.357], [8.208, 1.148, 10.331], [8.84, 5.483, 12.593], [9.869, 2.785, 11.579], [8.848, 5.572, 9.889], [3.408, 7.944, 11.315], [2.778, 10.134, 8.25], [0.427, 8.746, 11.181], [1.266, 2.675, 8.14], [3.678, 4.028, 8.452], [6.469, 0.862, 6.754], [3.961, 6.429, 11.514], [5.061, 10.447, 12.128], [7.567, 1.952, 12.797], [7.447, 4.266, 8.015], [7.717, 10.283, 6.698], [4.834, 8.659, 7.463], [3.55, 8.438, 5.17], [7.005, 0.316, 9.662], [1.484, 5.181, 6.86], [7.299, 7.582, 7.448], [2.1, 3.18, 11.757], [7.75, 9.457, 9.177], [8.275, 9.674, 14.748], [5.354, 0.035, 5.83], [4.185, 9.066, 12.166], [2.321, 7.546, 5.792], [2.07, 4.612, 19.838], [7.474, 4.54, 19.982], [3.172, 4.479, 23.495], [5.617, 7.973, 23.543], [4.688, 1.01, 19.604], [5.937, 6.222, 21.731], [7.054, 0.974, 22.011], [9.847, 7.921, 19.739], [3.216, 6.218, 21.534], [9.799, 1.229, 19.525], [2.119, 8.025, 19.931], [8.471, 9.721, 21.534], [7.054, 4.473, 22.017], [8.425, 7.974, 23.492], [3.171, 0.974, 23.486], [1.805, 7.971, 22.012], [5.612, 0.969, 23.536], [1.003, 4.533, 18.151], [2.618, 7.68, 15.6], [-0.075, 9.725, 18.199], [8.777, 9.714, 19.46], [7.18, 3.091, 17.807], [8.418, 0.976, 23.487], [8.167, 3.101, 15.464], [0.875, 7.92, 18.367], [9.719, 6.221, 23.12], [7.325, 7.951, 19.799], [1.806, 4.473, 22.017], [4.47, 9.719, 23.114], [5.936, 2.724, 21.728], [0.691, 9.722, 21.733], [6.102, 7.806, 18.074], [-0.156, 8.082, 16.341], [5.616, 4.468, 23.546], [2.474, 9.446, 17.713], [8.464, 2.727, 21.534], [4.468, 6.22, 23.122], [1.802, 0.973, 22.015], [3.215, 2.729, 21.536], [8.77, 6.119, 19.439], [7.057, 7.971, 22.016], [3.582, 2.708, 19.458], [0.686, 6.221, 21.725], [7.327, 0.921, 19.534], [7.817, 9.212, 17.631], [5.111, 9.794, 17.769], [8.572, 2.913, 19.366], [8.423, 4.479, 23.492], [3.218, 9.719, 21.53], [0.685, 2.722, 21.725], [2.054, 0.779, 19.784], [4.668, 7.974, 19.517], [4.584, 4.346, 19.741], [10.065, 3.095, 17.496], [0.625, 1.176, 18.054], [0.136, 6.591, 14.012], [9.718, 9.721, 23.122], [3.672, 6.091, 19.523], [0.367, 7.969, 23.542], [0.361, 0.973, 23.544], [4.467, 2.722, 23.121], [5.568, 4.853, 15.804], [0.366, 4.469, 23.542], [6.602, 0.973, 15.922], [3.174, 7.972, 23.485], [3.566, 9.781, 19.472], [9.716, 2.722, 23.119], [3.807, 9.367, 16.224], [5.086, 7.774, 16.153], [6.042, 1.258, 17.862], [5.941, 9.72, 21.723], [8.464, 6.224, 21.534], [2.437, 6.425, 17.849], [3.641, 0.691, 15.62], [3.033, 2.383, 16.099], [1.842, 8.114, 11.729], [1.262, 1.877, 15.946], [-0.145, 6.175, 17.999], [9.904, 2.543, 15.477], [3.822, 6.012, 16.257], [9.956, 4.382, 19.613], [5.93, 10.438, 13.468], [7.543, 6.063, 17.714], [4.459, 2.421, 17.475], [9.096, 9.589, 16.33], [4.939, 6.07, 17.888], [0.921, 7.896, 14.942], [3.527, 4.336, 13.251], [3.585, 5.745, 14.291], [2.741, 4.449, 16.472], [9.738, 1.262, 14.038], [-0.111, 4.069, 14.474], [0.81, 9.637, 14.511], [7.255, 4.586, 16.42], [2.056, 2.667, 18.114], [8.352, 5.64, 15.19], [7.351, 0.754, 14.31]]}, "run_times": ["melt and quench of 2 cells with the learned potential PET-MAD, 64 runs (169 atoms): 2,321 to 8,262 s each on 4 vCPUs (AMD EPYC, Intel Xeon).", "r²SCAN relaxation, 128 runs (169 atoms): 108 to 1,834 s each on 16 vCPUs (AMD EPYC, Intel Xeon).", "HSE06 single point, 4 runs (169 atoms): 456 to 996 s each on 16 vCPUs (AMD EPYC, Intel Xeon)."]}